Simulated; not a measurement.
{"material": "amorphous Nb₅₁Ti₂₇La₂₂ oxide", "nominal_atomic_percent": {"La": 7.0, "Nb": 16.22, "O": 68.2, "Ti": 8.59}, "how_its_cells_were_made": "The learned potential PET-MAD-S 1.6 cooled 6 melts of about 101 atoms (starting temperature 3400 to 4400 K) at 75 to 97 K/ps, with its pressure corrected to DFT's, to 45% of their starting temperature, and then to 300 K in a few ps. VASP, in r²SCAN+rVV10 without spin, then relaxed each glass's atoms and volume at 0 K. Springs kept the hot anions from pairing. So fast a quench leaves more disorder than a real glass has, and the composition may really crystallise or unmix.", "cell": "Number 5 of 6. One cell's values scatter about the glass's.", "atoms_in_the_cell": {"La": 8, "Nb": 16, "O": 68, "Ti": 8}, "structure": {"method": "A learned potential's quench, last relaxed in r²SCAN+rVV10 by our DFT code.", "cubic_cell_side_angstrom": 11.004, "positions_angstrom": {"La": [[5.98, 5.35, 9.15], [2.97, 2.31, 9.58], [8.75, 7.29, 0.03], [9.67, 5.44, 7.08], [2.69, 0.11, 1.89], [1.81, 7.43, 4.39], [7.88, 1.95, 3.09], [2.92, 8.76, 9.29]], "Nb": [[5.22, 0.44, 7.95], [4.46, 7.02, 1.24], [8.9, 2.0, 6.58], [6.12, 4.44, 5.88], [1.12, 3.86, 4.87], [4.97, 10.23, 4.28], [9.46, 5.67, 3.18], [10.43, 9.04, 7.43], [6.84, 7.03, 4.1], [0.73, 3.03, 1.33], [10.28, 9.69, 2.83], [5.93, 2.4, 0.08], [1.29, 5.64, 9.94], [5.77, 10.22, 0.5], [7.34, 9.24, 8.37], [4.25, 3.74, 2.94]], "O": [[10.06, 7.44, 8.2], [0.67, 9.86, 8.69], [9.08, 9.33, 4.19], [6.22, 10.42, 9.57], [9.94, 9.29, 0.91], [1.65, 4.37, 0.43], [3.67, 10.94, 8.86], [3.53, 0.49, 4.05], [10.99, 5.59, 4.42], [4.58, 0.88, 0.32], [1.69, 6.78, 8.38], [0.93, 1.87, 8.68], [2.74, 6.89, 0.0], [8.51, 9.01, 6.77], [8.63, 4.08, 3.34], [7.09, 7.54, 8.94], [9.41, 0.34, 2.13], [4.74, 3.72, 10.69], [7.35, 9.3, 0.76], [0.89, 10.37, 3.29], [1.91, 2.26, 5.46], [10.09, 3.16, 0.55], [4.52, 8.83, 0.16], [0.11, 7.86, 2.62], [3.91, 8.88, 5.12], [9.9, 5.63, 1.43], [3.32, 6.63, 5.92], [1.34, 4.85, 6.55], [5.89, 6.48, 0.25], [1.37, 1.49, 0.5], [10.14, 3.18, 5.91], [7.52, 3.31, 10.77], [5.36, 9.26, 7.56], [4.02, 5.28, 1.93], [6.51, 8.83, 4.86], [8.42, 6.33, 4.96], [7.36, 4.86, 7.2], [4.27, 6.95, 8.18], [9.67, 0.89, 10.34], [0.44, 8.6, 6.02], [1.75, 9.48, 0.34], [8.95, 2.82, 8.33], [5.4, 7.48, 2.81], [7.31, 2.76, 5.77], [6.66, 0.19, 4.22], [2.97, 2.65, 2.27], [2.6, 4.62, 4.09], [8.97, 0.78, 5.03], [8.76, 9.59, 9.53], [2.77, 7.9, 2.32], [5.8, 1.87, 9.13], [5.76, 2.85, 2.1], [7.19, 0.1, 7.1], [9.93, 0.31, 7.39], [7.16, 0.79, 0.85], [2.8, 4.62, 9.02], [0.36, 3.09, 3.18], [5.99, 5.16, 4.06], [3.95, 1.99, 7.37], [8.5, 5.32, 9.61], [10.9, 4.63, 9.27], [8.03, 7.0, 2.58], [4.73, 3.03, 4.78], [4.83, 0.25, 6.02], [6.02, 6.62, 5.99], [0.26, 7.05, 10.75], [4.7, 4.55, 7.05], [4.98, 10.18, 2.37]], "Ti": [[1.34, 7.94, 1.07], [10.85, 0.57, 8.96], [8.81, 10.74, 0.41], [9.17, 3.7, 9.96], [3.67, 1.74, 5.59], [7.9, 10.29, 5.36], [4.75, 7.77, 6.51], [2.86, 5.62, 7.42]]}}, "density": {"method": "The volume that VASP's r²SCAN+rVV10 gave after the learned potential's quench.", "known_error": "It was 4% from the measured density (root mean square) in 45 oxide glasses and dense films.", "g_per_cm3": 5.07}, "thermal_conductivity": {"method": "Calculated by the harmonic theory of Allen and Feldman, in r²SCAN+rVV10 without spin, by our plane-wave PAW DFT code. That relaxed the cell's atoms again at its volume, to 0.003 eV/Å, and found its force constants by perturbation theory, at 500 eV and Γ. They were interpolated to 4×4×4 wavevectors, with the long-ranged forces of the Born charges. A mode's diffusivity sums its couplings to the others by the heat flux, and we gave that sum's delta function a Gaussian's standard deviation of 1.1 meV, which is four spacings of the lower half of the modes. The modes have Bose–Einstein statistics, and the structure is frozen at every temperature. Anharmonicity, the long free paths of sound waves, any electrons' heat and a film's interfaces are left out.", "known_error": "It usually reads low, and it failed its check on films. For about 55 bulk oxide glasses at room temperature, it gave a median 0.8 of the measured value, and 0.65 to 1.1 for eight in ten. About a quarter of those were measured as diffusivities, which we multiplied by our own heat capacities. For 19 oxide and nitride films the median was 0.8 too, but that range was 0.5 to 1.6, and it predicted the changes between one laboratory's films no better than assuming none. In–Zn and In–Ga–Zn oxides read 0.45 to 0.75, and no oxide of Hf or Zr could be checked. Other temperatures are nearly unchecked, and the cold values can be much lower still, as Si₃N₄'s was at 100 K.", "cautions": ["Some of these results are doubtful; see the notes after them."], "at_300_k_w_per_m_k": 0.84, "along_x_y_and_z_at_300_k_w_per_m_k": [0.809, 0.834, 0.877], "by_temperature_w_per_m_k": {"100 K": 0.43, "150 K": 0.585, "200 K": 0.698, "250 K": 0.78, "300 K": 0.84, "400 K": 0.917, "500 K": 0.961, "600 K": 0.988}, "notes_on_the_results": {"cautions": ["In this cell, some interpolated modes away from Γ are imaginary, and are left out."]}}, "dielectric_response": {"method": "Perturbation theory in r²SCAN+rVV10 by our DFT code, on a shifted 2×2×2 mesh, with the ions' part from the harmonic modes at Γ. One soft mode can dominate that part in a cell.", "known_error": "These weren't themselves checked against measurements. In 356 oxide cells both constants were a median 2% above those of a method in VASP, whose static constant erred by about 25% against measured oxides. That one was 1.6 to 1.8 times too high for five of nine films with much La or Zr, and only 0.4 to 0.6 of the four highest measured constants, those of Nb₂O₅, SrTa₂O₆, LaLuO₃ and a bismuth borate.", "electronic_dielectric_constant": 4.82, "static_dielectric_constant": 31.8, "mean_born_charges_e": {"La": 4.63, "Nb": 6.1, "O": -2.56, "Ti": 4.97}}, "run_times": ["r²SCAN+rVV10 relaxation, perturbation theory with a field and Allen–Feldman sums in our DFT code (100 atoms): 610 s on 16 vCPUs (AMD EPYC)."]}